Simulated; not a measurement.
{"formula": "Fe(VO)2(PO4)2", "space_group": "P2_1/c", "property": "band gap and magnetic moments under pressure", "method": {"name": "r²SCAN+U (U = 2.5 eV on Fe and 1 eV on V), from cells of slightly less and more volume with the shape and atoms relaxed, at 0 K", "program": "dft", "known_error": "In our tests of r²SCAN on nine mostly stiff crystals without moments, the gap's dE/d ln V was on average 1.0 eV from the measured one and its dE/dP 7 meV per GPa, though a soft crystal's error per GPa can be many times that, and those tests say nothing of a magnet's slopes."}, "notes": ["The remaining notes are on the crystal's structure and ground state.", "In our tests on oxides, the gap in r²SCAN with a U missed measured ones by 0.5 eV on average, and was about as often too wide as too narrow.", "r²SCAN+U can choose the wrong magnetic order, or give one to a crystal that really has none."], "structure": {"cell": {"a": 6.351, "b": 7.335, "c": 7.41, "beta": 90.12}, "sites": [["Fe", "2a", 0, 0, 0], ["V", "4e", 0.2594, 0.2202, 0.3299], ["P", "4e", 0.2517, 0.6204, 0.1245], ["O", "4e", 0.0584, 0.7503, 0.6217], ["O", "4e", 0.2365, 0.1635, 0.1146], ["O", "4e", 0.2282, 0.0067, 0.7901], ["O", "4e", 0.258, 0.5088, 0.9516], ["O", "4e", 0.4437, 0.7438, 0.142]], "relaxed_in": "r²SCAN+U (U = 2.5 eV on Fe and 1 eV on V)", "starting_structure": "a guess, made by putting other elements into another crystal's structure, and relaxing or resizing it with learned potentials"}, "values": {"gap_slope_with_pressure_meV_per_GPa": -32.0, "gap_slope_with_log_volume_eV": 2.99, "least_direct_gap_slope_with_log_volume_eV": 2.99, "log_moment_slope_with_log_volume": 0.07, "hydrostatic_bulk_modulus_GPa": 93.2}, "ground_state": {"method": "r²SCAN+U", "program": "dft", "energy_above_hull_meV_per_atom": 0, "band_gap_eV": 1.61, "magnetic_order": "antiferromagnetic"}, "notes_on_the_results": {"notes": ["With 2% less and more volume (steps of 0.02 in ln V), and the shape and atoms relaxed, in the same magnetic order, the pressure changes by +2.06 and −1.67 GPa, which is a bulk modulus of 93.2 GPa. Each 1% of volume changes a by 0.10%, b by 0.21% and c by 0.68%, and the angles too.", "The r²SCAN+U gap changes by −61 meV when squeezed and by +58 meV when stretched, so dE/d ln V is 2.99 eV and dE/dP is −32.0 meV per GPa.", "The gap stays direct, so the least direct gap has nearly the same slope.", "The integral of the spin density's size, which is 0.43 μB per atom, changes by −0.17% when squeezed and by +0.12% when stretched, so d ln m/d ln V is 0.07."]}, "run_times": {"this_property": ["r²SCAN+U relaxation in a fixed cell, 9 runs (60 atoms, 60 k-points, spin-polarised): from 1.9 min (5 steps) to 3.6 min (6 steps) on 16 vCPUs, summing to 22 min.", "r²SCAN+U single point with band energies, 3 runs (60 atoms, 60 k-points, bands at 41 k-points, spin-polarised): 77 s to 1.7 min each on 16 vCPUs (AMD EPYC), summing to 4.3 min.", "Together these used 7.1 vCPU-hours."]}}